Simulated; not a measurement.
{"formula": "VCr2Si", "space_group": "Ama2", "property": "magnetocrystalline anisotropy and orbital moments", "method": {"name": "r²SCAN with spin–orbit coupling, in the projected form, by second variation, summed by tetrahedra, without the spins' canting", "program": "dft", "known_error": "On 20 ferromagnetic metals in our tests, given their measured structures and orders, it had the measured easy direction for 16 and the anisotropy constant within a factor of two for 10, but another order can reverse its sign. r²SCAN has no unique form for spins that can tilt. On 60 random magnets with small cells, in the DFT code but with smearing, older PAW data and coarser k-meshes, the spin–orbit part in its multicollinear form, which we trust less, differed from the projected form's by a median of 21%, and had the other sign for 6."}, "notes": ["In the calculated order, spins are opposed in all of the Cr1–Cr1 pairs at 2.28 Å. An element's sites are numbered as they come in the structure. The real crystal's pattern can be another.", "The anisotropy is for 0 K, and includes the dipolar energy. We haven't tested the orbital moments against measurements.", "The remaining notes are on the crystal's structure and ground state.", "r²SCAN puts the magnetic metals Cr, Fe and Co too low in energy beside many of their compounds, so one that has been made can seem unstable, most of all where that element is among its competing phases."], "caution": "The crystal's structure or ground state is in some doubt; see the notes after the results.", "values": {"anisotropy_constant_MJ_per_m3": 0.0045, "anisotropy_energy_meV_per_magnetic_atom": 0.0013, "easy_axis": "a", "hard_axis": "b", "direction_is_clear_of_the_k_point_error": false, "orbital_moments_μB": {"spins along a": {"Cr1": -0.001}, "spins along c": {"Cr1": -0.003}}}, "structure": {"cell": {"a": 4.556, "b": 6.429, "c": 6.424}, "sites": [["V", "4b", 0.25, 0.1255, 0], ["Cr", "4a", 0, 0, 0.3731], ["Cr", "4b", 0.25, 0.3748, 0.2494], ["Si", "4b", 0.25, 0.2476, 0.6237]], "relaxed_in": "r²SCAN", "starting_structure": "a calculated one from the Open Quantum Materials Database"}, "ground_state": {"method": "r²SCAN", "program": "dft", "energy_above_hull_meV_per_atom": 23, "magnetic_order": "antiferromagnetic"}, "notes_on_the_results": {"notes": ["Spin–orbit coupling is added to the collinear state by second variation. In r²SCAN the spin moments within atomic spheres are Cr1 ±1.01 μB.", "The easiest direction comes out as a. Spins along c cost 0.0013 meV per magnetic atom more, and along b, the hardest, 0.0082. The barrier between the first two is K = 0.0045 MJ/m³, to within about 0.0063 from the k-points and how they are summed. K is too near its error, so which direction is easier isn't settled.", "In meV per magnetic atom, the energy along c less that along a is made of +0.0159 from spin–orbit coupling in second variation with smearing, −0.0009 from removing the smearing and −0.0137 from the dipolar fields between the atoms (without a sample's shape). Half the change in each element's spin–orbit energy is V −0.0018, Cr +0.0172, Si +0.0003. That splits what two elements cause together equally between them, and would add up to the first part if second order were exact.", "Orbital moments are means over a site's atoms, projected on orthogonalised (Löwdin) atomic orbitals, in second variation, and positive where parallel to the atom's spin.", "The dipolar part is summed over the spin density of the run without spin–orbit coupling. It leaves out each atom's field on itself, taking an atom to be all the points that lie nearest to it. With touching spheres as the atoms, it would be −0.0147 meV per magnetic atom, in place of −0.0137.", "In its projected form, r²SCAN sees the spin density only along the direction that is being tested, so a tilt of the spins away from that direction has no exchange field. Symmetry lets the spins cant when they lie along some of these directions. The projected form leaves out the energy of that canting, which can exceed the whole anisotropy, and reverse its sign.", "The finest k-mesh has 2,000 points. The directions' energies are summed on it by tetrahedra, which have no smearing but converge more slowly with the k-mesh. The density, the spin and orbital moments and the elements' shares have a Gaussian smearing of 0.1 eV. The PAW data and the cutoff, of 528 eV, are the defaults of the DFT code.", "The remaining notes are on the crystal's structure and ground state.", "The crystal lies 23 meV per atom above another structure of this formula, one built by analogy with a form of Mn₂VSi, in space group Fm-3m.", "DFT often gives a metal weak moments that the real one lacks, so this one's may not be real."]}, "run_times": {"this_property": ["r²SCAN single point (16 atoms, 250 k-points, spin-polarised): 72 s on 8 vCPUs (Intel Xeon).", "NumPy and SciPy, dipolar sum over the spin density: 6 s on 8 vCPUs (Intel Xeon).", "r²SCAN single point with force-theorem magnetic anisotropy, continued from the converged state (16 atoms, 250 k-points, 2,000-point k-mesh for the non-self-consistent bands, spin-polarised): 8.1 min on 8 vCPUs (Intel Xeon).", "Together these used 75 vCPU-minutes."]}}